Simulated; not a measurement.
{"formula": "YScInAl", "space_group": "F-43m", "property": "orbital make-up of the electronic states", "method": {"name": "r²SCAN, with Löwdin's projections of the states", "program": "our DFT code", "known_error": "In our tests on 61 crystals, our DFT code and VASP agreed within 0.05 eV on a centre and 1 point on a share nine times in ten, but another choice of orbitals often changes a share by 10 to 60% of itself, and typically moves a centre by 0.1 eV, or by 0.3 for an early metal's d and 0.7 for a metal's p."}, "notes": ["Our DFT code projects the states on free atoms' orbitals, made orthogonal by Löwdin's method, and our own script averages over energy, so counts and shares are approximate.", "A shell's centre is the mean energy of the middle 80% of its filled states, over all its element's atoms, and its marks are the means around their 10% and 90% points. Its count includes its share of the bonds, so a formally empty shell has one too.", "Energies are from the Fermi level, and states are counted down to −17 eV. A shell may have gaps between its marks, so its centre is a mean and needn't be a level. Weight in a distant band can pull a mark far out, and the centre too.", "Densities of states are of both spins, and are converged to about 5%, except beside narrow peaks and in dips. Those at the Fermi level are averaged over about 0.1 eV, so beside a steep edge they take in its tail.", "The rest of the states lies in shells that aren't named, such as most elements' outer s, or in no orbital, as between the atoms. Most metals' empty p shells aren't projected on, so their neighbours' counts and shares take in part of that weight.", "The d shells of Y and Sc are wide enough to take in part of the neighbours' states, so their weight in the filled states and at the Fermi level can be too high.", "These states are calculated without spin–orbit coupling, which would split In 5p."], "values": {"filled_shells": {"Y 4d": {"electrons_per_atom": 2.4, "centre_eV": -2.29, "lower_mark_eV": -5.6, "upper_mark_eV": -0.4}, "Sc 3d": {"electrons_per_atom": 1.8, "centre_eV": -1.58, "lower_mark_eV": -4.8, "upper_mark_eV": -0.2}, "In 5s": {"electrons_per_atom": 1.1, "centre_eV": -6.22, "lower_mark_eV": -7.6, "upper_mark_eV": -3.6}, "In 5p": {"electrons_per_atom": 2.3, "centre_eV": -2.6, "lower_mark_eV": -5.6, "upper_mark_eV": -1.0}, "Al 3p": {"electrons_per_atom": 2.2, "centre_eV": -2.4, "lower_mark_eV": -5.6, "upper_mark_eV": -0.8}}, "states_at_the_fermi_level_per_eV_per_atom": 0.45, "mean_states_per_eV_per_atom_in_ranges_from_the_fermi_level": {"−1.5 to 0 eV": 0.51, "−0.3 to 0 eV": 0.45, "0 to 0.3 eV": 0.43, "0 to 1.5 eV": 1.06}, "shares_at_the_fermi_level_percent": {"Sc 3d": 40, "Y 4d": 29, "Al 3p": 9, "In 5p": 7, "In 5s": 2, "the rest": 12}, "states_at_the_fermi_level_per_eV_per_atom_of_its_element": {"Y 4d": 0.53, "Sc 3d": 0.73, "In 5s": 0.041, "In 5p": 0.13, "Al 3p": 0.16}}, "structure": {"cell": {"a": 7.156}, "sites": [["Y", "4a", 0, 0, 0], ["Sc", "4b", 0.5, 0.5, 0.5], ["In", "4c", 0.25, 0.25, 0.25], ["Al", "4d", 0.75, 0.75, 0.75]], "relaxed_in": "r²SCAN", "starting_structure": "a calculated one from the Alexandria database"}, "ground_state": {"method": "r²SCAN", "program": "our DFT code", "energy_above_hull_meV_per_atom": 95, "magnetic_order": "none"}, "notes_on_the_results": {"notes": ["Within 1.5 eV of the Fermi level the density of states, per eV and atom and averaged over about 0.1 eV, is highest (1.60) at +1.05 eV. It stays above half of that from +0.38 to +1.33 eV. Within 1.5 eV of the Fermi level it is lowest (0.37) at +0.10 eV."]}, "run_times": {"this_property": ["Our DFT code, r²SCAN single point with density of states (4 atoms, 9×9×9 k-mesh, 16×16×16 k-mesh for the density of states): 30 s on 4 vCPUs (Intel Xeon)."]}}